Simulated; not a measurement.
{"step": "CH3CH(CH3)NC(CH3)NC(CH2)CH3* → CH3C(CH2)NC(CH3)NC(CH3)CH3* + H*", "face": "δ-Ni₂Si(100)", "about": "Part of a network of reactions for the thermal atomic layer deposition of Ni2Si on itself. The slab was cut from the crystal at rev-vdW-DF2's lattice (a = 5.016, b = 3.715, c = 7.040 Å), and is 6.9 Å thick, with its lowest 44% of atoms held and Ni outermost. In rev-vdW-DF2 it had the lowest surface energy, by only 1 to 3%, of 57 endings of 9 low-index faces that aren't polar, each in its smallest cell, at chemical potentials midway between those of the film's equilibria with its two neighbouring solids. In rev-vdW-DF2's tests of this slab with Cl, CO and an adatom, a finer k-mesh than the energies' moved an energy of adsorption by up to 0.007 eV (0.5%), a wider cell (where the site was the same) by 0.009 eV (0.7%), and more held layers by 0.07 eV (5.0%), where the percentages are of those energies' mean size. The film is taken to be this form of the crystal, though it may grow in another, or be amorphous.", "method": "Plane-wave PAW DFT in our DFT code. rev-vdW-DF2 made the structures and vibrations, from starts that learned potentials proposed, and r²SCAN+rVV10, optB88-vdW and RPBE are single points on those structures. optB88-vdW is close kin to rev-vdW-DF2, so their agreement shows little, and RPBE has no dispersion, so it binds large fragments too weakly. A star marks what is adsorbed. Each fragment is alone in its cell on a clean face, where a film that grows is crowded and rough. Energies are electronic, with no zero-point energy unless they say so. The slab is Ni72Si36, with its lowest 48 atoms held, in a cell of 1.57 nm² by 25 Å, with a dipole correction. Its k-mesh is 2×2 shifted for structures and 2×2 shifted for energies, which are extrapolated from a Gaussian smearing of 0.2 eV. Each energy had a search for lower electronic states. rev-vdW-DF2's also tested for a magnet, and the other methods have spin only where it found one. Wavenumbers are with the slab held still, so by the reduced mass the stretch of a bond to one of its atoms is too low, by up to about half where that atom is much the lighter. Reactants and products are each at their lowest found, and apart, from runs that aren't among those timed here. Atoms count as bonded within 1.22 times the sum of their covalent radii plus 0.1 Å, and hollows of different stacking aren't told apart.", "search": "The learned potential PET-MAD began 18 scans and 40 guesses with the bonds half made, and refined the lowest, which it also tried at 24 other places. Another learned potential climbed from 32 copies of the lowest tops. DFT tried 3 of the lowest paths, and a lower one may exist. Moves between sites and conformers are taken to be faster than the step. One calculator jumped between all these structures, which is the likely cause of any warning on its trajectory's energy.", "known_errors": ["Against 15 barriers of small molecules on Ru, Rh, Ir and NiAl, derived from measurements (three are those of functionals that match molecular beams, one of them RPBE), the mean absolute error was 0.41 eV (46% of the mean size) in rev-vdW-DF2, 0.50 (55%) in r²SCAN+rVV10, 0.35 (39%) in optB88-vdW and 0.16 (18%) in RPBE. On average rev-vdW-DF2 put the 7 from the gas 0.56 eV (77%) too low, the 5 splittings on the surface 0.29 eV (31%) too low and the 3 recombinations 0.28 eV (22%) too high. In rev-vdW-DF2, 29 differences between them of over 0.2 eV (0.87 on average) were 58% off, and 86% had the right sign. So rev-vdW-DF2 missed our pass mark (0.2 eV and 25%, with differences under 50% off and 85% right in sign). RPBE met it. Trends between faces are barely tested. No measured case had a halogen, a precursor or a large ligand, or was on Mo or a silicide.", "A random 162 steps were searched again on PET-MAD alone, about three times as hard and from another seed. In rev-vdW-DF2 its top was over 0.1 eV lower (about 14% of a typical barrier) in 24, and that much higher in 11. Only 10 of the lower ones were converged saddles that lead to the products, and those were at most 0.5 eV lower.", "As a test of the program alone, VASP made r²SCAN+rVV10 single points on the same structures for 1099 steps of smaller fragments without spin. Its barriers differed from our DFT code's by a mean 0.004 eV (0.6% of their mean size), and by at most 0.03."], "outcome": "The top is a saddle that was converged on DFT's forces, with a negative curvature along its mode. DFT relaxations from its two sides gave the structures before and after it. Those could stop at 0.05 eV/Å, so either may be a shelf and no true minimum.", "top_above_the_reactants_eV": {"rev-vdW-DF2": 0.96, "r²SCAN+rVV10": 0.94, "optB88-vdW": 1.07, "RPBE": 1.17, "range": "0.23 eV, 22% of their mean size (0.13 eV without RPBE)"}, "reaction_energy_eV": {"rev-vdW-DF2": 0.36, "r²SCAN+rVV10": 0.29, "optB88-vdW": 0.46, "RPBE": 0.54, "range": "0.25 eV, 61% of their mean size (0.17 eV without RPBE)", "signs": "agree"}, "rates": {"about": "By transition-state theory, at kT/h over the highest in free energy of the top and the two sides, with no tunnelling, diffusion or count of equivalent paths. Where two fragments meet, a constant is per site, and is to be multiplied by both coverages. The adsorbate's atoms vibrate harmonically on a rigid slab, with imaginary modes and those under 50 cm⁻¹ raised to that, which understates the entropy of what is loosely bound.", "°C": [200, 300, 400], "forward": {"rev-vdW-DF2_zero_point_change_to_the_top_eV": -0.16, "rev-vdW-DF2_prefactor_over_the_top_at_300_°C_per_s": "6.3e+12", "log10_rate_constant_per_s": {"rev-vdW-DF2": [4.2, 5.8, 6.9], "r²SCAN+rVV10": [4.5, 6.0, 7.1], "optB88-vdW": [3.1, 4.8, 6.1], "RPBE": [2.0, 4.0, 5.4], "range": [2.5, 2.0, 1.7], "range_without_RPBE": [1.4, 1.2, 1.0]}}, "backward": {"rev-vdW-DF2_zero_point_change_to_the_top_eV": 0.02, "rev-vdW-DF2_prefactor_over_the_top_at_300_°C_per_s": "9.2e+12", "log10_rate_constant_per_s": {"rev-vdW-DF2": [6.4, 7.6, 8.4], "r²SCAN+rVV10": [5.8, 7.1, 8.0], "optB88-vdW": [6.2, 7.4, 8.3], "RPBE": [6.0, 7.3, 8.2], "range": [0.6, 0.5, 0.4], "range_without_RPBE": [0.6, 0.5, 0.4]}}}, "in_rev-vdW-DF2": {"apart": {"CH3CH(CH3)NC(CH3)NC(CH2)CH3*": "C to 1 Ni (×2); N to 1 Si; N to 1 Ni", "CH3C(CH2)NC(CH3)NC(CH3)CH3*": "C to 1 Ni (×3); N to 1 Ni; N to 1 Si", "H*": "H to 2 Ni"}, "along_the_path": {"before": {"eV_against_the_top_on_the_structures_mesh": -0.73, "parting_C16–H17_Å": 1.13, "bonded": "C to 1 Ni (×2); N to 1 Ni; N to 1 Si; H to 1 Ni"}, "top": {"eV_against_the_top_on_the_structures_mesh": 0.0, "parting_C16–H17_Å": 1.59, "bonded": "C to 1 Ni (×3); N to 1 Ni; N to 1 Si; H to 1 Ni"}, "after": {"eV_against_the_top_on_the_structures_mesh": -0.69, "parting_C16–H17_Å": 2.7, "bonded": "C to 1 Ni (×3); N to 1 Ni; N to 1 Si; H to 2 Ni"}}, "at_the_top": {"bonds_to_the_slab_Å": {"C1–Ni(s)": [2.05], "C4–Ni(s)": [2.14], "N9–Ni(s)": [1.91], "N15–Si(s)": [1.83], "C16–Ni(s)": [2.14], "H17–Ni(s)": [1.45]}, "own_bonds_Å": {"C1–C4": 1.4, "C4–C5": 1.51, "C4–N9": 1.43, "N9–C10": 1.32, "C10–C11": 1.5, "C10–N15": 1.36, "N15–C16": 1.5, "C16–C18": 1.53, "C16–C22": 1.53}, "bader_charge_e": -0.85, "bader_charges_e": {"C1": -0.13, "C4": 0.26, "C5": 0.02, "N9": -1.13, "C10": 1.01, "C11": 0.03, "N15": -1.35, "C16": 0.2, "C18": 0.03, "C22": 0.03}, "work_function_eV": {"clean": 4.96, "with_it": 3.96}, "d_band_centre_of_the_bonded_atoms_when_clean_eV": -1.44, "largest_move_of_a_slab_atom_Å": 0.32, "wavenumbers_cm-1": "728i 50 70 99 121 133 151 180 192 203 211 240 246 255 264 311 346 358 391 424 449 472 479 538 549 567 693 737 786 816 845 883 909 922 972 990 997 1006 1012 1055 1086 1134 1138 1222 1315 1340 1346 1348 1354 1363 1410 1415 1417 1423 1427 1433 1442 1451 1468 1480 2151 2908 2910 2928 2957 2962 2973 2994 3002 3003 3008 3021 3023 3088 3112", "structure_Å": "C1 0.00 0.00 2.04; H2 -0.66 -0.66 2.61; H3 1.06 -0.27 2.01; C4 -0.39 1.34 1.86; C5 -1.67 1.86 2.46; H6 -1.52 2.17 3.51; H7 -2.04 2.75 1.91; H8 -2.45 1.09 2.45; N9 0.54 2.29 1.35; C10 1.15 3.23 2.06; C11 1.02 3.21 3.56; H12 0.88 2.17 3.90; H13 0.15 3.80 3.88; H14 1.90 3.62 4.06; N15 1.85 4.16 1.37; C16 2.64 5.30 1.96; H17 3.43 6.56 1.40; C18 1.75 6.21 2.81; H19 1.40 5.72 3.73; H20 2.30 7.11 3.11; H21 0.88 6.54 2.23; C22 3.89 4.79 2.69; H23 4.50 5.63 3.04; H24 4.50 4.18 2.00; H25 3.64 4.16 3.56; Ni(s) -0.69 0.13 0.11; Ni(s) 0.61 2.22 -0.55; Si(s) 1.87 4.17 -0.46; Ni(s) 3.11 6.14 0.05"}}, "notes": ["Whatever has over nine atoms other than H is in a wider cell than the rest. Each energy is taken against its own cell's clean slab."], "run_times": ["a search for a fragment's poses with the learned potential PET-MAD (133 atoms): 1,112 s on 16 vCPUs (AMD EPYC).", "a search for a step's saddles with the learned potential PET-MAD (133 atoms): 2,732 s on 16 vCPUs (AMD EPYC).", "rev-vdW-DF2 search for a saddle and its ends in our DFT code, with the learned potential PET-MAD choosing the steps (133 atoms): 4,200 s on 16 vCPUs (Intel Xeon).", "rev-vdW-DF2 relaxation of a slab in our DFT code (108 atoms): 70 s on 16 vCPUs (AMD EPYC).", "rev-vdW-DF2 single point on a slab in our DFT code, with a search for lower electronic states, 3 runs (108 to 133 atoms): 65 to 739 s each on 16 vCPUs (AMD EPYC).", "r²SCAN+rVV10 single point on a slab in our DFT code, with a search for lower electronic states, 2 runs (108 to 133 atoms): 224 to 272 s each on 16 vCPUs (AMD EPYC).", "optB88-vdW single point on a slab in our DFT code, with a search for lower electronic states, 2 runs (108 to 133 atoms): 76 to 91 s each on 16 vCPUs (AMD EPYC, Intel Xeon).", "RPBE single point on a slab in our DFT code, with a search for lower electronic states, 2 runs (108 to 133 atoms): 70 to 197 s each on 16 vCPUs (AMD EPYC, Intel Xeon).", "searches for saddles and their ends with a learned potential, and not DFT (133 atoms): 18 s on one shared H100.", "rev-vdW-DF2 force constants of an adsorbate by finite differences in our DFT code, 5 runs (133 atoms): 834 to 1,456 s each on 16 vCPUs (AMD EPYC, Intel Xeon)."]}